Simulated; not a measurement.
{"formula": "C", "space_group": "R-3m", "property": "plasma frequency and Fermi velocity", "method": {"name": "r²SCAN+rVV10", "program": "The DFT code and BoltzTraP2 26.3.1", "known_error": "In our tests on 28 metals, its plasma frequencies missed the measured ones by 13% in the median and were mostly too high, most of all in the magnets Fe and FeSn, at 1.7 and 2.6 times the measured."}, "caution": "Some of these results are doubtful; see the notes after them.", "structure": {"cell": {"a": 2.455, "c": 10.049}, "sites": [["C", "6c", 0, 0, 0.1667]], "relaxed_in": "r²SCAN+rVV10", "starting_structure": "a measured one from the Crystallography Open Database"}, "values": {"plasma_frequency_eV": null, "rms_fermi_velocity_1e5_m_per_s": null, "resistivity_times_mean_free_path_1e-16_ohm_m2": null}, "ground_state": {"method": "r²SCAN+rVV10", "program": "dft", "energy_above_hull_meV_per_atom": 0, "magnetic_order": "none"}, "notes_on_the_results": {"notes": ["BoltzTraP2 interpolated the bands from 1175 irreducible k-points. The sums over the Fermi surface are at 300 K, without spin–orbit coupling. The plasma frequency is Drude's, unscreened. All electrons are taken to have one mean free path λ, which isn't calculated. Correlations that make electrons heavier are left out. The figures below failed a check, so they are only a guide, and aren't given as values.", "The plasma frequency is 0.28 eV in the ab plane and 0.11 along c, with a root mean square of 0.24. The root-mean-square velocity is 4.58 × 10⁵ m/s.", "The resistivity times λ is 3200 × 10⁻¹⁶ Ω m² in the ab plane and 14000 along c, with a harmonic mean of 4300. A product of over 999 isn't given as a value, since it is only rough, and the k-mesh's noise can make it far too low.", "With under 0.02 states per eV and atom at the Fermi level the sums are unsure, since the k-meshes may miss or misjudge such small pockets of carriers. The valence and conduction bands overlap by next to nothing, if at all, so the number of carriers depends strongly on the temperature.", "These figures aren't settled: between the two densest k-meshes that were used, the lowest, the middle and the highest plasma frequency differ by 0.05, 0.16 and 0.16 eV, and their root mean square by 55%.", "These figures fail our check of the slopes at some points, where the interpolated ones are about 48% too shallow.", "The remaining notes are on the crystal's structure and ground state.", "The ground state's bands, in r²SCAN+rVV10, touch or overlap only slightly, and that functional can close a real gap."]}, "run_times": {"this_property": ["r²SCAN+rVV10 single point with band energies, 3 runs (2 atoms, 1,323 k-points): from 3 s (bands at 320 k-points) to 5 s (bands at 1,175 k-points) on 4 vCPUs (AMD EPYC), summing to 12 s.", "BoltzTraP2, band interpolation and Boltzmann transport, 2 runs (2 atoms, 2 bands): 6 s (512 irreducible k-points) and 8 s (1,175 irreducible k-points) on 4 vCPUs (Intel Xeon).", "Together these used 1.7 vCPU-minutes."]}}